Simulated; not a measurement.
{"formula": "Y2CdS4", "space_group": "Fd-3m", "property": "lattice thermal conductivity", "of": {"temperature_K": 300}, "method": {"name": "the phonons' Boltzmann equation with three-phonon, four-phonon and isotope scattering, and wave-like tunnelling between branches, on forces from r²SCAN+rVV10", "program": "The DFT code, phono3py 4.13 and FourPhonon 1.3, with our own scripts for the force constants", "known_error": "In our test of r²SCAN near 300 K on 44 crystals that are bonded in three dimensions, it lay typically 13% above single crystals' measured values and 50% above polycrystals', and one in ten was off by a factor of 2."}, "notes": ["The crystal is taken as perfectly ordered, and any mixing of its elements on one kind of site, as in a solid solution, would usually lower the conductivity, and greatly if their masses differ widely.", "The conductivity is a mean over directions, for the perfect lattice as it is at 0 K, whether or not that survives to this temperature.", "The force constants were fitted to the forces in 44 randomly displaced supercells, with Born charges found by perturbation theory with r²SCAN.", "The strongest bonds set the cubic forces' share, which says little of a loosely held atom.", "The carriers' medians are weighted by the heat that each mode carries, and that of the free path needn't be the product of the other two. These medians follow whichever modes still carry the heat, so more scattering can raise them.", "Branches are counted from the lowest at each wavevector.", "The phonons' mesh has 729 wavevectors, and a listed mode's share of the heat is that of all its equivalent wavevectors together. The modes nearest Γ also stand for the longer waves that the mesh misses, so their shares, and those of the lowest frequencies, depend on the mesh.", "Tunnelling between branches is in the conductivity, and is left out of the shares of the heat and of the medians.", "Wavevectors q are in the reciprocal axes of the conventional cell.", "The remaining notes are on the crystal's structure and ground state.", "The gap in r²SCAN+rVV10 is typically 20 to 30% too narrow, by our tests."], "caution": "The crystal's structure or ground state is in some doubt; see the notes after the results.", "values": {"conductivity_W_per_m_K": 5.7, "isotopically_pure_conductivity_W_per_m_K": 5.7, "conductivity_in_100_nm_grains_W_per_m_K": 2.7, "frequency_below_which_heat_is_carried_in_100_nm_grains_cm-1": {"50%": 53, "90%": 151}, "percent_of_heat_by_the_lowest_three_branches_in_100_nm_grains": 56, "lattice_thermal_diffusivity_mm2_per_s": 3.7, "isochoric_heat_capacity_MJ_per_m3_K": 1.52, "heat_carriers": {"median_free_path_nm": 130, "median_speed_km_per_s": 2.3, "median_lifetime_ps": 56, "percent_of_heat_capacity_that_carries_half_the_heat": 0.42}, "frequency_below_which_heat_is_carried_cm-1": {"50%": 31, "90%": 112}, "percent_of_heat_by_frequency_cm-1": {"0 to 20": 24, "20 to 40": 37, "40 to 60": 19, "60 to 80": 5, "80 to 100": 3, "100 to 120": 4, "120 to 140": 3, "140 to 160": 2, "over 160": 4}, "percent_of_heat_by_branch": {"1": 25, "2": 32, "3": 21, "4": 1, "5": 3, "6": 2, "7 to 42": 15}, "modes_that_carry_the_most_heat": [{"branch": 3, "at": "q = (1/9, 1/9, 1/9)", "equivalent_wavevectors": 8, "frequency_cm-1": 30, "speed_km_per_s": 5.2, "lifetime_ps": 87, "percent_of_heat": 9.9}, {"branch": 1, "at": "q = (2/9, 0, 0)", "equivalent_wavevectors": 6, "frequency_cm-1": 18, "speed_km_per_s": 2.6, "lifetime_ps": 300, "percent_of_heat": 6.0}, {"branch": 2, "at": "q = (2/9, 0, 0)", "equivalent_wavevectors": 6, "frequency_cm-1": 18, "speed_km_per_s": 2.6, "lifetime_ps": 300, "percent_of_heat": 6.0}, {"branch": 2, "at": "q = (1/9, 1/9, 1/9)", "equivalent_wavevectors": 8, "frequency_cm-1": 13, "speed_km_per_s": 2.2, "lifetime_ps": 260, "percent_of_heat": 5.3}, {"branch": 1, "at": "q = (1/9, 1/9, 1/9)", "equivalent_wavevectors": 8, "frequency_cm-1": 13, "speed_km_per_s": 2.2, "lifetime_ps": 260, "percent_of_heat": 5.3}, {"branch": 2, "at": "q = (2/9, 2/9, 0)", "equivalent_wavevectors": 12, "frequency_cm-1": 25, "speed_km_per_s": 2.6, "lifetime_ps": 150, "percent_of_heat": 5.0}, {"branch": 3, "at": "q = (2/9, 0, 0)", "equivalent_wavevectors": 6, "frequency_cm-1": 32, "speed_km_per_s": 4.7, "lifetime_ps": 59, "percent_of_heat": 3.9}, {"branch": 2, "at": "q = (1/3, 1/9, 1/9)", "equivalent_wavevectors": 24, "frequency_cm-1": 27, "speed_km_per_s": 2.2, "lifetime_ps": 85, "percent_of_heat": 3.9}], "heat_capacity_weighted_anharmonic_linewidth_percent_of_frequency": 1.5, "cubic_forces_at_classical_thermal_displacements_percent_of_harmonic": 20, "four_phonon_percent_of_heat_carrying_phonons_scattering": 10, "tunnelling_percent_of_conductivity": 4}, "structure": {"origin_choice": 2, "cell": {"a": 11.206}, "sites": [["Y", "16c", 0, 0, 0], ["Cd", "8b", 0.375, 0.375, 0.375], ["S", "32e", 0.2434, 0.2434, 0.2434]], "relaxed_in": "r²SCAN+rVV10", "starting_structure": "a calculated one from the Materials Project"}, "ground_state": {"method": "r²SCAN+rVV10", "program": "dft", "energy_above_hull_meV_per_atom": 6, "magnetic_order": "none"}, "notes_on_the_results": {"notes": ["The conductivity would be 11% higher without four-phonon scattering, and unchanged in the relaxation-time approximation.", "Our own correction for the longest sound waves, which phono3py's mesh samples poorly, gives 17% of the conductivity.", "The grains' walls are taken to scatter every phonon. The conductivity in grains includes 0.20 W/(m K) of tunnelling, which was calculated again with the walls' scattering added to the modes' widths.", "Tunnelling isn't calculated again for the mean values without four-phonon scattering and with one isotope of each element, but is held at 0.23 W/(m K).", "By the fitted force constants, the lowest optical mode at Γ is 57 cm⁻¹, with 74% of its kinetic energy on Y and 26% on S; and the lowest mode of the waves that double the cell, at L, is 43 cm⁻¹, moving the atoms mostly across the wavevector, with 49% of its kinetic energy on Y, 29% on S and 22% on Cd. A mode can be low because its atoms are heavy, so these shares needn't show which atom is held most loosely.", "A separate calculation of its harmonic spectrum, by frozen waves, found no imaginary mode at its own wavevectors.", "The remaining notes are on the crystal's structure and ground state.", "Learned potentials relaxed some other structures of this formula and put them higher, and DFT didn't calculate them, so one may still be lower."]}, "run_times": {"this_property": ["Drawing of randomly displaced supercells: 1 s on 4 vCPUs (AMD EPYC).", "r²SCAN+rVV10 single point, 48 runs: from 6 s (42 atoms, 4 k-points) to 31 s (70 atoms, 12 k-points) on 16 vCPUs (AMD EPYC), summing to 11 min.", "r²SCAN DFPT permittivity and Born charges with their ground state (14 atoms, 4×4×4 k-mesh, further k-points of its own for the field's response): 19 s on 16 vCPUs (AMD EPYC).", "phono3py and FourPhonon, phonon Boltzmann transport with three-phonon scattering and randomly sampled four-phonon processes, after a fit of force constants to given forces (14 atoms, 729 three-phonon q-points): 90 s on 16 vCPUs (Intel Xeon).", "Together these used 3.5 vCPU-hours."]}}